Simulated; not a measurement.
{"formula": "CoSb2O3Br2", "space_group": "P-1", "property": "infrared spectrum", "method": {"name": "r²SCAN+U+rVV10 (U = 2.3 eV on Co), from the harmonic vibrations at Γ and the Born charges, with those charges from Berry phases, and with the electronic permittivity in HSE06", "program": "dft", "known_error": "In our tests of r²SCAN on 200 measured infrared and Raman lines of 41 crystals, half of the frequencies were within 1.6% and nine in ten within 7%, soft ones worst, but no intensity was compared with a measurement; none of those tests was on a magnet."}, "notes": ["By symmetry, the optical modes are 24Ag, seen in Raman spectra alone; and 21Au, seen in infrared spectra alone.", "Only a few kinds of bond are examined in naming a mode's motion, so it may also stretch others.", "The lines are at their harmonic, transverse frequencies. Stability away from Γ wasn't calculated. Intensities are areas, averaged over directions and for a mole of the formula as it's written. A relative one has the largest as 100, and is null where symmetry forbids the line. Only the main shares of the kinetic energy are given.", "The values leave out spin–orbit coupling.", "The remaining notes are on the crystal's structure and ground state.", "In our tests on oxides, the gap in r²SCAN with a U missed measured ones by 0.5 eV on average, and was about as often too wide as too narrow.", "r²SCAN+U+rVV10 can choose the wrong magnetic order, or give one to a crystal that really has none."], "caution": "Some of these results are doubtful; see the notes after them.", "values": {"infrared_active_lines": 21, "strongest_line_cm-1": 569, "its_intensity_km_per_mol": 842, "total_intensity_km_per_mol": 4073, "highest_polar_longitudinal_frequency_cm-1": 679, "lines": [{"frequency_cm-1": 58, "symmetry": "Ag", "relative_intensity": null, "raman_active": true, "kinetic_energy": "Br 98%"}, {"frequency_cm-1": 61, "symmetry": "Au", "relative_intensity": 1, "raman_active": false, "kinetic_energy": "Sb 64%, Br 26%"}, {"frequency_cm-1": 67, "symmetry": "Ag", "relative_intensity": null, "raman_active": true, "kinetic_energy": "Br 69%, Sb 22%"}, {"frequency_cm-1": 71, "symmetry": "Au", "relative_intensity": 3, "raman_active": false, "kinetic_energy": "Br 78%, Sb 16%"}, {"frequency_cm-1": 73, "symmetry": "Ag", "relative_intensity": null, "raman_active": true, "kinetic_energy": "Br 85%"}, {"frequency_cm-1": 75, "symmetry": "Au", "relative_intensity": 8, "raman_active": false, "kinetic_energy": "Br 61%, Sb 33%"}, {"frequency_cm-1": 85, "symmetry": "Ag", "relative_intensity": null, "raman_active": true, "kinetic_energy": "Br 42%, Sb 39%, Co 17%"}, {"frequency_cm-1": 87, "symmetry": "Ag", "relative_intensity": null, "raman_active": true, "kinetic_energy": "Br 56%, Sb 38%"}, {"frequency_cm-1": 87, "symmetry": "Au", "relative_intensity": 11, "raman_active": false, "kinetic_energy": "Br 71%, Sb 23%"}, {"frequency_cm-1": 94, "symmetry": "Au", "relative_intensity": 3, "raman_active": false, "kinetic_energy": "Br 78%"}, {"frequency_cm-1": 100, "symmetry": "Ag", "relative_intensity": null, "raman_active": true, "kinetic_energy": "Sb 61%, Br 33%"}, {"frequency_cm-1": 101, "symmetry": "Au", "relative_intensity": 2, "raman_active": false, "kinetic_energy": "Sb 65%, Br 16%"}, {"frequency_cm-1": 103, "symmetry": "Ag", "relative_intensity": null, "raman_active": true, "kinetic_energy": "Sb 74%, Br 19%"}, {"frequency_cm-1": 107, "symmetry": "Ag", "relative_intensity": null, "raman_active": true, "kinetic_energy": "Br 71%, Sb 19%"}, {"frequency_cm-1": 116, "symmetry": "Au", "relative_intensity": 4, "raman_active": false, "kinetic_energy": "Br 51%, Sb 40%"}, {"frequency_cm-1": 133, "symmetry": "Au", "relative_intensity": 13, "raman_active": false, "kinetic_energy": "Br 71%, Sb 18%"}, {"frequency_cm-1": 139, "symmetry": "Ag", "relative_intensity": null, "raman_active": true, "kinetic_energy": "Br 53%, Sb 32%"}, {"frequency_cm-1": 153, "symmetry": "Ag", "relative_intensity": null, "raman_active": true, "kinetic_energy": "Co 33%, Sb 33%, Br 28%"}, {"frequency_cm-1": 168, "symmetry": "Au", "relative_intensity": 3, "raman_active": false, "kinetic_energy": "Sb 39%, Co 38%, Br 19%"}, {"frequency_cm-1": 168, "symmetry": "Ag", "relative_intensity": null, "raman_active": true, "kinetic_energy": "Sb 36%, Co 32%, Br 21%"}, {"frequency_cm-1": 185, "symmetry": "Ag", "relative_intensity": null, "raman_active": true, "kinetic_energy": "Co 47%, Sb 32%"}, {"frequency_cm-1": 188, "symmetry": "Au", "relative_intensity": 2, "raman_active": false, "kinetic_energy": "Co 54%, O 24%"}, {"frequency_cm-1": 200, "symmetry": "Au", "relative_intensity": 9, "raman_active": false, "kinetic_energy": "O 54%, Co 22%, Br 18%"}, {"frequency_cm-1": 203, "symmetry": "Ag", "relative_intensity": null, "raman_active": true, "kinetic_energy": "Co 33%, Sb 32%, O 27%"}, {"frequency_cm-1": 209, "symmetry": "Au", "relative_intensity": 1, "raman_active": false, "kinetic_energy": "Sb 65%, Co 27%"}, {"frequency_cm-1": 219, "symmetry": "Ag", "relative_intensity": null, "raman_active": true, "kinetic_energy": "Sb 56%, O 34%"}, {"frequency_cm-1": 231, "symmetry": "Ag", "relative_intensity": null, "raman_active": true, "kinetic_energy": "Co 61%, Sb 30%"}, {"frequency_cm-1": 249, "symmetry": "Au", "relative_intensity": 0, "raman_active": false, "kinetic_energy": "Co 66%, Sb 21%"}, {"frequency_cm-1": 277, "symmetry": "Ag", "relative_intensity": null, "raman_active": true, "kinetic_energy": "O 57%, Sb 39%"}, {"frequency_cm-1": 296, "symmetry": "Au", "relative_intensity": 22, "raman_active": false, "kinetic_energy": "O 83%"}, {"frequency_cm-1": 303, "symmetry": "Ag", "relative_intensity": null, "raman_active": true, "kinetic_energy": "O 60%, Co 24%, Sb 16%"}, {"frequency_cm-1": 314, "symmetry": "Ag", "relative_intensity": null, "raman_active": true, "kinetic_energy": "O 87%"}, {"frequency_cm-1": 353, "symmetry": "Au", "relative_intensity": 24, "raman_active": false, "kinetic_energy": "O 92%"}, {"frequency_cm-1": 438, "symmetry": "Au", "relative_intensity": 92, "raman_active": false, "kinetic_energy": "O 93%", "motion": "stretches Co–O and Sb–O"}, {"frequency_cm-1": 441, "symmetry": "Ag", "relative_intensity": null, "raman_active": true, "kinetic_energy": "O 97%", "motion": "stretches Sb–O"}, {"frequency_cm-1": 474, "symmetry": "Au", "relative_intensity": 73, "raman_active": false, "kinetic_energy": "O 91%", "motion": "stretches Sb–O"}, {"frequency_cm-1": 491, "symmetry": "Ag", "relative_intensity": null, "raman_active": true, "kinetic_energy": "O 94%", "motion": "stretches Sb–O"}, {"frequency_cm-1": 496, "symmetry": "Au", "relative_intensity": 34, "raman_active": false, "kinetic_energy": "O 91%", "motion": "stretches Sb–O and Co–O"}, {"frequency_cm-1": 515, "symmetry": "Ag", "relative_intensity": null, "raman_active": true, "kinetic_energy": "O 97%", "motion": "stretches Sb–O"}, {"frequency_cm-1": 548, "symmetry": "Au", "relative_intensity": 17, "raman_active": false, "kinetic_energy": "O 94%", "motion": "stretches Co–O and Sb–O"}, {"frequency_cm-1": 569, "symmetry": "Au", "relative_intensity": 100, "raman_active": false, "kinetic_energy": "O 91%", "motion": "stretches Sb–O"}, {"frequency_cm-1": 578, "symmetry": "Ag", "relative_intensity": null, "raman_active": true, "kinetic_energy": "O 97%", "motion": "stretches Sb–O and Co–O"}, {"frequency_cm-1": 628, "symmetry": "Ag", "relative_intensity": null, "raman_active": true, "kinetic_energy": "O 97%", "motion": "stretches Sb–O"}, {"frequency_cm-1": 641, "symmetry": "Au", "relative_intensity": 60, "raman_active": false, "kinetic_energy": "O 95%", "motion": "stretches Sb–O"}, {"frequency_cm-1": 674, "symmetry": "Ag", "relative_intensity": null, "raman_active": true, "kinetic_energy": "O 97%", "motion": "stretches Sb–O and Co–O"}]}, "structure": {"cell": {"a": 5.28, "b": 8.001, "c": 7.845, "alpha": 88.71, "beta": 80.69, "gamma": 82.48}, "sites": [["Co", "2i", 0.0225, 0.288, 0.4846], ["Sb", "2i", 0.3988, 0.9735, 0.7002], ["Sb", "2i", 0.4284, 0.5273, 0.7086], ["O", "2i", 0.2653, 0.471, 0.4866], ["O", "2i", 0.2767, 0.7589, 0.6386], ["O", "2i", 0.2847, 0.0837, 0.4834], ["Br", "2i", 0.1519, 0.7809, 0.2055], ["Br", "2i", 0.2485, 0.297, 0.1309]], "relaxed_in": "r²SCAN+U+rVV10 (U = 2.3 eV on Co)", "starting_structure": "a calculated one from the Materials Project"}, "ground_state": {"method": "r²SCAN+U+rVV10", "program": "dft", "energy_above_hull_meV_per_atom": 0, "magnetic_order": "antiferromagnetic"}, "notes_on_the_results": {"notes": ["Those differ slightly, which adds to the error of any difference between the runs, and can by itself fail a check.", "The field's k-mesh was a little too coarse. So HSE06's response is corrected by half of the change that PBEsol+U shows from that mesh to a converged one, since HSE06's electronic permittivity changed by about that share in our tests. Uncorrected, the mean electronic permittivity is 4.40. In our tests HSE06's electronic permittivity was 5% below the measured one in MnO, and 7 to 25% below PBEsol+U's in four oxides.", "The second strongest line, at 438 cm⁻¹, is 92% as strong as the strongest, so a small error could make them change places.", "The Born charges, as means over directions and each element's atoms, are 2.28 for Co, 3.55 for Sb, −2.13 for O and −1.50 for Br. A line's dipole needn't follow from the mean Born charges, since their principal values run from 1.72 to 2.92 for Co, from 2.43 to 4.37 for Sb, from −3.82 to −0.80 for O and from −2.26 to −0.95 for Br."]}, "run_times": {"this_property": ["r²SCAN+U+rVV10 finite-difference Γ-point phonons with their ground state (32 atoms, 30 k-points, spin-polarised): 35 min on 16 vCPUs (AMD EPYC).", "r²SCAN+U+rVV10 single point with Berry-phase polarisation, 49 runs (32 atoms, 48 k-points, spin-polarised): 28 to 99 s each on 16 vCPUs (AMD EPYC), summing to 65 min.", "HSE06 single point (32 atoms, 8 k-points, spin-polarised): 17 min on 16 vCPUs (AMD EPYC).", "HSE06 DFPT permittivity and Born charges with their ground state (32 atoms, 8 k-points, spin-polarised): 1.9 h on 32 vCPUs (AMD EPYC).", "PBEsol+U single point, 3 runs (32 atoms, spin-polarised): from 11 s (18 k-points) to 31 s (72 k-points) on 16 vCPUs (AMD EPYC), summing to 57 s.", "PBEsol+U search for the lowest filling of the orbitals (32 atoms, 6 k-points, spin-polarised, light settings): 90 s on 4 vCPUs (AMD EPYC).", "PBEsol+U single point with band energies, 3 runs (32 atoms, 72 k-points, spin-polarised): from 51 s (bands at 22 k-points) to 72 s (bands at 71 k-points) on 16 vCPUs (AMD EPYC), summing to 3.0 min.", "PBEsol+U DFPT permittivity and Born charges with their ground state (32 atoms, 8 k-points, spin-polarised): 6.8 min on 16 vCPUs (AMD EPYC).", "PBEsol+U DFPT permittivity and Born charges with their ground state (32 atoms, 30 k-points, further k-points of its own for the field's response, spin-polarised): 5.5 min on 16 vCPUs (AMD EPYC).", "Together these used 98 vCPU-hours."]}}